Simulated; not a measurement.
{"series": "Core levels after adsorption of OH on the bare (100) faces of cubic nitrides and carbides", "what_changes": "the compound", "about": "These values are gathered from the members' own records, and the series may have further members that aren't given here. A pair of members is compared in the methods that have both. The methods disagree on it if two put it in opposite orders, each by more than any stated margin, and it's otherwise too close to tell if one is within that margin. Signs are counted likewise. A percentage is null where the mean size is within the margin. Agreement between methods doesn't show that they're right.", "quantities": [{"quantity": "O 1s binding energy from the Fermi level, in eV", "methods_and_checks": ["Plane-wave PAW DFT in VASP 6.6.1, as the difference of total energies with and without a core hole, corrected on a surface for the hole's periodic images. Each functional takes the same structure, which r²SCAN+rVV10 in our DFT code relaxed, mostly from a learned potential's proposal. Each element's binding energies are tied to one measured line, so the functionals' agreement on their size shows little, and it's their changes between members that test them. The runs have a frozen core, and on our test molecules r²SCAN's 2p shifts of Al, Si, P and S were on average 6 to 7% larger than all-electron PySCF's, by up to 0.6 eV, and some metals' were off by as large a share or more. A small shift whose initial- and final-state parts nearly cancel can be off by a larger one. A member with unlike atoms of an element gives the sort that its note names. Unless the quantity names an element, that atom can be of another element from one member to the next, as the one that binds comes first. Outside metals each face has its own zero, its vacuum level, so a change of binding energy between faces includes that of their potentials, and spectra wouldn't show it as it stands. Members can differ in their site and coverage, and their own records have the known errors."], "members": [{"member": "bare TiN(100)", "note": "1s of O in OH, bonded to H, and to Ti of the surface; its sort is unchecked against measurements", "r²SCAN": 531.18, "RPBE": 531.08, "PBEsol": 531.12}, {"member": "bare cubic TaN(100), distorted", "note": "1s of O in OH, bonded to H, and to Ta of the surface; its own record has a doubt; its sort is unchecked against measurements. Here the slab is probably too thin or too distorted, so Ta's lines may be off by 0.8 eV, which can be most of a shift, and others are less sure.", "r²SCAN": 531.43, "RPBE": 531.36, "PBEsol": 531.39}], "agreement": {"margin": 0.1, "all methods": {"on_each_member's_sign": {"agree": 2, "disagree": 0}, "on_each_pair's_order": {"agree": 1, "disagree": 0}}, "RPBE against r²SCAN": {"on_each_member's_sign": {"agree": 2, "disagree": 0}, "on_each_pair's_order": {"agree": 1, "disagree": 0}, "mean_difference": -0.085, "mean_absolute_difference_as_percent_of_the_mean_size": 0.0, "mean_absolute_difference_in_changes_between_members_as_percent_of_their_mean_size": 12.0}, "PBEsol against r²SCAN": {"on_each_member's_sign": {"agree": 2, "disagree": 0}, "on_each_pair's_order": {"agree": 1, "disagree": 0}, "mean_difference": -0.05, "mean_absolute_difference_as_percent_of_the_mean_size": 0.0, "mean_absolute_difference_in_changes_between_members_as_percent_of_their_mean_size": 8.0}}}, {"quantity": "shift from the substrate's own line, of a surface atom that the species has changed, in eV", "methods_and_checks": ["Plane-wave PAW DFT in VASP 6.6.1, as the difference of total energies with and without a core hole, corrected on a surface for the hole's periodic images. Each functional takes the same structure, which r²SCAN+rVV10 in our DFT code relaxed, mostly from a learned potential's proposal. Each element's binding energies are tied to one measured line, so the functionals' agreement on their size shows little, and it's their changes between members that test them. The runs have a frozen core, and on our test molecules r²SCAN's 2p shifts of Al, Si, P and S were on average 6 to 7% larger than all-electron PySCF's, by up to 0.6 eV, and some metals' were off by as large a share or more. A small shift whose initial- and final-state parts nearly cancel can be off by a larger one. A member with unlike atoms of an element gives the sort that its note names. Unless the quantity names an element, that atom can be of another element from one member to the next, as the one that binds comes first. Outside metals each face has its own zero, its vacuum level, so a change of binding energy between faces includes that of their potentials, and spectra wouldn't show it as it stands. Members can differ in their site and coverage, and their own records have the known errors."], "members": [{"member": "bare TiN(100)", "note": "2p3/2 of surface Ti bonded to 5 N, and to O of the species; its sort is unchecked against measurements", "r²SCAN": 0.85, "RPBE": 0.74, "PBEsol": 0.73}, {"member": "bare cubic TaN(100), distorted", "note": "4f7/2 of surface Ta bonded to 5 N, and to O of the species; its own record has a doubt; its sort is unchecked against measurements. Here the slab is probably too thin or too distorted, so Ta's lines may be off by 0.8 eV, which can be most of a shift, and others are less sure.", "r²SCAN": 0.29, "RPBE": 0.19, "PBEsol": 0.16}], "agreement": {"margin": 0.1, "all methods": {"on_each_member's_sign": {"agree": 2, "disagree": 0}, "on_each_pair's_order": {"agree": 1, "disagree": 0}}, "RPBE against r²SCAN": {"on_each_member's_sign": {"agree": 2, "disagree": 0}, "on_each_pair's_order": {"agree": 1, "disagree": 0}, "mean_difference": -0.105, "mean_absolute_difference_as_percent_of_the_mean_size": 18.4, "mean_absolute_difference_in_changes_between_members_as_percent_of_their_mean_size": 1.8}, "PBEsol against r²SCAN": {"on_each_member's_sign": {"agree": 2, "disagree": 0}, "on_each_pair's_order": {"agree": 1, "disagree": 0}, "mean_difference": -0.125, "mean_absolute_difference_as_percent_of_the_mean_size": 21.9, "mean_absolute_difference_in_changes_between_members_as_percent_of_their_mean_size": 1.8}}}]}